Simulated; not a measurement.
{"step": "Ru(dmbd)(CO)3* + O* → Ru(dmbd)(CO)2* + CO2*", "covered_by": "O*, 12 in the cell, or 7.5 a nm²", "abbreviations": {"dmbd": "2,3-dimethylbutadiene, C6H10"}, "face": "Ru(0001)", "about": "Part of a network of reactions for the thermal atomic layer deposition of Ru on itself. The slab was cut from the crystal at rev-vdW-DF2's lattice (a = 2.711, c = 4.276 Å), and is 6.4 Å thick, with its lowest 50% of atoms held. In rev-vdW-DF2's tests of this slab with Cl, CO and an adatom, a finer k-mesh than the energies' moved an energy of adsorption by up to 0.01 eV (0.5%), a wider cell (where the site was the same) by 0.01 eV (0.6%), and more held layers by 0.07 eV (3.3%), where the percentages are of those energies' mean size.", "method": "Plane-wave PAW DFT in our DFT code. rev-vdW-DF2 made the structures and vibrations, from starts that learned potentials proposed, and r²SCAN+rVV10, optB88-vdW and RPBE are single points on those structures. optB88-vdW is close kin to rev-vdW-DF2, so their agreement shows little. RPBE has no dispersion, so it binds large fragments too weakly, to the slab and to each other. A star marks what is adsorbed. Energies are electronic, with no zero-point energy unless they say so. PET-MAD ran with D3 dispersion. The slab is Ru100, with its lowest 50 atoms held, in a cell of 1.59 nm² by 25 Å, with a dipole correction. Its k-mesh is 2×2 shifted for structures and 3×3 shifted for energies, which are extrapolated from a Gaussian smearing of 0.2 eV. Each energy had a search for lower electronic states. rev-vdW-DF2's also tested for a magnet, and the other methods have spin only where it found one. In a bond or a structure the slab's atoms are marked (s) and the layer's (l), and z is from the slab's highest atom under the layer alone. Atoms count as bonded within 1.22 times the sum of their covalent radii plus 0.1 Å, and hollows of different stacking aren't told apart. Wavenumbers are with the slab held still, so by the reduced mass the stretch of a bond to one of its atoms is too low, by up to about half where that atom is much the lighter. The layer is held still too, so the stretch of a heavy atom's bond to one of its light atoms can be several times too low. The layer's copies are spectators, and whatever the equation names is added to them. Every structure has that same count, which stay whole on the slab but are arranged anew, and its energy is taken against the layer alone, as its own search arranged it, which needn't be the lowest way. What is added can squeeze the spectators into the rest of a small cell, which can cost more than on a wide face at this coverage. Only a metal atom that is added, bare or in a complex, may bond to spectators, and not if one of its ligands is their like. Any other bond to one counts as another species, and so as another step. Whether such a layer would form, or last at a process's temperature, isn't tested here. Each reactant and product is at its lowest found, in a cell of its own with the whole layer. But Ru(dmbd)(CO)3* was sought by landing the free molecule, so a lower form may lie behind a barrier. A path may pass through such a form, and the values still count from the given one.", "the_layer_alone_in_rev-vdW-DF2": {"copies_by_their_bonds": {"O to 3 Ru": 12}}, "search": "The learned potential PET-MAD began 36 scans and 80 guesses with the bonds half made, tried tops in 64 further arrangements of the spectators, and refined the lowest. DFT tried 1 of its lowest paths, and a lower one may exist. Moves between sites, of the spectators too, are taken to be faster than the step.", "known_errors": ["Against 15 barriers of small molecules on Ru, Rh, Ir and NiAl, derived from measurements (three are those of functionals that match molecular beams, one of them RPBE), the mean absolute error was 0.41 eV (46% of the mean size) in rev-vdW-DF2, 0.50 (55%) in r²SCAN+rVV10, 0.35 (39%) in optB88-vdW and 0.16 (18%) in RPBE. On average rev-vdW-DF2 put the 7 from the gas 0.56 eV (77%) too low, the 5 splittings on the surface 0.29 eV (31%) too low and the 3 recombinations 0.28 eV (22%) too high. In rev-vdW-DF2, 29 differences between them of over 0.2 eV (0.87 on average) were 58% off, and 86% had the right sign. So rev-vdW-DF2 missed our pass mark (0.2 eV and 25%, with differences under 50% off and 85% right in sign). RPBE met it. Trends between faces are barely tested. No measured case had a halogen, a precursor or a large ligand, or was on Mo or a silicide.", "In all 26 whole reactions that were checked against tabulated enthalpies (of metal halides, carbonyls and RuO₄), all four methods put the way from the gaseous precursor to the film too far uphill, by a mean 1.6 to 1.9 eV a molecule (47% to 57% of the mean size). Their spread doesn't show this error, and how it's shared among the steps is unknown.", "That check is of clean faces. Among spectators only two values were checked, water's binding among O on Ru and CO's barrier to burning among O on Rh (with 0.44 of a layer, against the measured 0.5), and the mean absolute error was 0.18 eV (20% of the mean size) in rev-vdW-DF2, 0.33 (37%) in r²SCAN+rVV10, 0.18 (21%) in optB88-vdW and 0.27 (30%) in RPBE. These are too few for a pass.", "A lower arrangement may exist. A fragment that is no step's reactant has seldom had such a start.", "Of 161 random states and tops on covered faces, a search twice as long from another seed found one lower by over 0.1 eV for 29 (18%), by 1.12 eV at most, and only a higher one for 25. It found one for 1 of the 2 that had none.", "In 14 random cases with no spin in the narrower cells, VASP's r²SCAN+rVV10 gave the saddles' heights over their two ends within 0.008 eV of this program's on average (1.0% of their mean size), and 0.04 eV at worst."], "outcome": "On the lowest proposed path DFT couldn't converge this step's saddle, so the barrier is only an estimate, which may be too high or too low. The top is no stationary point: DFT relaxed it with its reacting coordinates held where PET-MAD's path was highest, and with springs on any other bond within the adsorbate that was about to part. Its distances from the slab were held too, as a first relaxation slid away from that point or was otherwise unsound. ", "in_rev-vdW-DF2": {"apart": {"Ru(dmbd)(CO)3*": "Ru to 3 Ru; C to 1 Ru (×2); C to 3 Ru; C to 2 Ru; O to 1 Ru", "O*": "O to 3 Ru"}, "at_the_top": {"bonds_to_the_slab_Å": {"Ru1–Ru(s)": [2.81, 2.88, 3.01], "C18–Ru(s)": [2.08, 2.25, 2.44], "O19–Ru(s)": [2.1], "C20–Ru(s)": [2.19]}, "own_bonds_Å": {"Ru1–C2": 2.21, "Ru1–C5": 2.25, "C2–C5": 1.43, "C5–C6": 1.5, "Ru1–C10": 2.29, "C5–C10": 1.44, "Ru1–C11": 2.25, "C10–C11": 1.42, "C10–C14": 1.5, "Ru1–C18": 2.0, "C18–O19": 1.25, "Ru1–C20": 2.04, "C20–O21": 1.18, "Ru1–C22": 2.18, "C22–O23": 1.2, "C22–O24": 1.27}, "bader_charge_e": -0.52, "bader_charges_e": {"Ru1": 0.66, "C2": -0.12, "C5": -0.06, "C6": 0.02, "C10": -0.06, "C11": -0.11, "C14": 0.03, "C18": 0.4, "O19": -1.03, "C20": 0.77, "O21": -1.08, "C22": 1.68, "O23": -1.09, "O24": -1.0}, "work_function_eV": {"the_layer_alone": 6.06, "with_it": 5.45}, "to_the_nearest_spectators_Å": ["O21–O(l) 2.82", "H17–O(l) 2.85", "O21–O(l) 2.86"]}}, "notes": ["Some of the clean face's values are from a cell of another width.", "The clean face's top is no saddle."], "doubts": ["Some of these results are doubtful; see the notes after them."], "notes_on_the_results": {"doubts": ["Ru(dmbd)(CO)3* has a ligand that touches its Ru only by another atom than the usual C, which is 2.63 Å away.", "In rev-vdW-DF2 2 of 7 starts of Ru(dmbd)(CO)3* didn't stay as they were. The lowest of those became Ru(dmbd)(CO)2* + CO*, 0.21 eV below the given state, which may be short-lived.", "Ru(dmbd)(CO)3* on the clean face has a ligand that touches its Ru only by another atom than the usual C, which is 2.70 Å away.", "In rev-vdW-DF2 1 of 4 starts of Ru(dmbd)(CO)3* on the clean face didn't stay as they were. The lowest of those became Ru(dmbd)(CO)2* + CO*, 0.15 eV above the given state, which may be short-lived."]}, "run_times": ["a search for a fragment's layers with the learned potential PET-MAD (137 atoms): 3,325 s on 16 vCPUs (AMD EPYC).", "anneals by molecular dynamics, and relaxations with a learned potential, and not DFT (112 atoms): 113 s on one shared H100.", "relaxations with a learned potential, and not DFT (112 atoms): 1 s on one shared H100.", "rev-vdW-DF2 relaxation of a slab in our DFT code, 4 runs (112 atoms): 83 to 99 s each on 16 vCPUs (AMD EPYC).", "rev-vdW-DF2 single point on a slab in our DFT code, with a search for lower electronic states, 4 runs (112 to 136 atoms): 46 to 1,419 s each on 16 vCPUs (AMD EPYC).", "a search for a fragment's poses with the learned potential PET-MAD (123 atoms): 978 s on 16 vCPUs (AMD EPYC).", "a search for a step's saddles with the learned potential PET-MAD, 2 runs (124 to 136 atoms): 4,287 to 5,159 s each on 16 vCPUs (AMD EPYC).", "a search for a fragment's poses among spectators with the learned potential PET-MAD (135 atoms): 970 s on 16 vCPUs (AMD EPYC).", "rev-vdW-DF2 search for a saddle and its ends in our DFT code, with the learned potential PET-MAD choosing the steps (136 atoms): 13,627 s on 16 vCPUs (AMD EPYC).", "r²SCAN+rVV10 single point on a slab in our DFT code, with a search for lower electronic states, 2 runs (112 to 136 atoms): 363 to 639 s each on 16 vCPUs (AMD EPYC).", "optB88-vdW single point on a slab in our DFT code, with a search for lower electronic states, 2 runs (112 to 136 atoms): 110 to 200 s each on 16 vCPUs (AMD EPYC).", "RPBE single point on a slab in our DFT code, with a search for lower electronic states, 2 runs (112 to 136 atoms): 75 to 144 s each on 16 vCPUs (AMD EPYC).", "rev-vdW-DF2 relaxation of a held top in our DFT code, with the learned potential PET-MAD choosing the steps (136 atoms): 243 s on 16 vCPUs (AMD EPYC).", "rev-vdW-DF2 force constants of an adsorbate by finite differences in our DFT code, 4 runs (136 atoms): 1,862 to 2,048 s each on 16 vCPUs (AMD EPYC)."]}